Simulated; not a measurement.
{"formula": "Fe5Cr(PO4)6", "space_group": "R3", "property": "effective masses", "method": {"name": "r²SCAN+U without spin–orbit coupling or phonons, as the bare bands' conductivity masses, averaged over each edge's carriers at 300 K", "program": "The DFT code and BoltzTraP2 26.3.1"}, "notes": ["A carrier's mass is the harmonic mean over directions.", "The distance to the next band is the least at one k-point, among the states within 0.1 eV of the edge.", "A density-of-states mass is that of one band with both spins which would hold as many carriers.", "The moments are held in their order, which a real crystal may have lost at 300 K. Another order, even of nearly the same energy, can halve or double a heavy mass.", "Values are capped at 50 mₑ. A heavier mass is only rough, and the interpolation's noise can make it far too light.", "These masses can depend strongly on the U, and with the same U two codes differed by a quarter in one of our tests. Real carriers in such a crystal may hop as small polarons, which are left out.", "Coordinates of k are in the reciprocal axes of the conventional cell.", "The remaining notes are on the crystal's structure and ground state.", "In our tests on oxides, the gap in r²SCAN with a U missed measured ones by 0.5 eV on average, and was about as often too wide as too narrow.", "r²SCAN+U can choose the wrong magnetic order, or give one to a crystal that really has none."], "caution": "Some of these results are doubtful; see the notes after them.", "structure": {"cell": {"a": 8.552, "c": 20.141}, "sites": [["Fe", "3a", 0, 0, 0], ["Fe", "3a", 0, 0, 0.1449], ["Fe", "3a", 0, 0, 0.352], ["Fe", "3a", 0, 0, 0.4982], ["Fe", "3a", 0, 0, 0.6453], ["Cr", "3a", 0, 0, 0.8572], ["P", "9b", 0.0348, 0.6667, 0.9147], ["P", "9b", 0.0384, 0.3708, 0.4159], ["O", "9b", 0.0083, 0.8042, 0.3102], ["O", "9b", 0.0089, 0.2002, 0.8107], ["O", "9b", 0.0079, 0.8331, 0.9258], ["O", "9b", 0.0098, 0.1772, 0.4269], ["O", "9b", 0.1406, 0.6798, 0.853], ["O", "9b", 0.1413, 0.4604, 0.3531], ["O", "9b", 0.1665, 0.6769, 0.2369], ["O", "9b", 0.1669, 0.487, 0.7375]], "relaxed_in": "r²SCAN+U (U = 2.5 eV on Fe and 1 eV on Cr)", "starting_structure": "a calculated one from the Materials Project"}, "values": {"electron_mass_mₑ": "over 50", "electron_masses_by_direction_mₑ": {"in the ab plane": "over 50", "along c": "over 50"}, "electron_density_of_states_mass_mₑ": 24, "effective_density_of_conduction_states_at_300_K_per_cm3": 3e+21, "conduction_bottom_at": "zone-boundary point k = (0.5, 0, 0.5)", "distance_to_the_next_conduction_band_of_its_spin_eV": 0.0, "distance_to_the_conduction_bottom_of_the_other_spin_eV": 0.12, "hole_mass_mₑ": "over 50", "hole_masses_by_direction_mₑ": {"in the ab plane": 46, "along c": "over 50"}, "hole_density_of_states_mass_mₑ": 17, "effective_density_of_valence_states_at_300_K_per_cm3": 1.7e+21, "valence_top_at": "near k = (0.3, 0.2, 0.7)", "distance_to_the_next_valence_band_of_its_spin_eV": 0.0, "distance_to_the_valence_top_of_the_other_spin_eV": 0.59}, "ground_state": {"method": "r²SCAN+U", "program": "dft", "energy_above_hull_meV_per_atom": 38, "magnetic_order": "ferrimagnetic"}, "notes_on_the_results": {"notes": ["The conduction band comes within 0.02 eV of its bottom at a point near k = (0.3, 0.2, 0.7) too.", "Electrons, whose edge lies at the zone-boundary point k = (0.5, 0, 0.5): 620 mₑ in the ab plane and 160 along c, with a harmonic mean of 320. Their band comes within 0.02 eV of that edge at a point near k = (0.3, 0.2, 0.7), where the gap counts as direct. Their density-of-states mass, that of one band with both spins which would hold as many carriers as all their valleys do, is 24.2 mₑ. At the edge's own wavevector, the next band of its spin lies 0.02 eV higher. Among the states within 0.1 eV of the edge, that vertical distance falls to zero. The other spin's edge lies about 0.12 eV higher.", "Holes, whose edge lies at a point near k = (0.3, 0.2, 0.7): 45.8 mₑ in the ab plane and 110 along c, with a harmonic mean of 57. Their density-of-states mass, that of one band with both spins which would hold as many carriers as all their valleys do, is 16.7 mₑ. At the edge's own wavevector, the next band of its spin lies 0.04 eV lower. Among the states within 0.1 eV of the edge, that vertical distance falls to zero. The other spin's edge lies about 0.59 eV lower.", "The gap of these bands, 1.33 eV, is well under HSE06's, 2.51, but HSE06 can overstate the gaps of such compounds, so either may be the nearer.", "A check of the slopes at some points suggests that the interpolation makes the electrons about 10% too heavy.", "A check of the slopes at some points suggests that the interpolation makes the holes about 11% too heavy."], "on_the_method": {"known_error": "We have no test on magnets or on bands as narrow as its electrons' and holes', whose masses depend strongly on the functional and the U, and whose real carriers often hop as small polarons."}}, "run_times": {"this_property": ["r²SCAN+U single point with band energies, 5 runs (36 atoms, 98 k-points, spin-polarised): from 28 s (bands at 1 k-point) to 5.6 min (bands at 320 k-points) on 16 vCPUs (AMD EPYC), summing to 13 min.", "BoltzTraP2, band interpolation and Boltzmann transport (36 atoms, 9 bands, 29 irreducible k-points): 3 s on 4 vCPUs (AMD EPYC).", "Together these used 3.5 vCPU-hours."]}}